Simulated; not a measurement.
{"formula": "Lu", "space_group": "P6_3/mmc", "property": "the elastic constants, and the bulk, shear and Young's moduli", "method": {"name": "small strains, starting from the crystal as relaxed in vdW-DF2", "program": "VASP 6.6.1", "run_in": "vdW-DF2", "as_run": ["VASP strained the relaxed crystal, in vdW-DF2."], "in_general": "The cell is strained slightly along each independent direction, its atoms are relaxed, and the elastic constants are read from the stresses, in the ground state's own method and magnetic order. The moduli are Hill's means for a dense polycrystal at 0 K. They say how a perfect crystal gives at first, and nothing of when it yields or breaks. Our DFT code, VASP or ABINIT gives the forces and stresses, and our own scripts fit the constants to them. Outside our DFT code they also relax the atoms, and they correct VASP's stress for its cutoff."}, "notes": ["VASP strained the relaxed crystal, in vdW-DF2."], "structure": {"cell": {"a": 3.547, "c": 5.521}, "sites": [["Lu", "2c", "1/3", "2/3", 0.25]], "relaxed_in": "vdW-DF2", "starting_structure": "a measured one from the Crystallography Open Database"}, "values": {"bulk_modulus_in_GPa": 47, "shear_modulus_in_GPa": 30, "Young's_modulus_in_GPa": 74}, "notes_on_the_results": {"notes": ["Elastic constants in GPa (atoms relaxed under strains of about 2%, x along a and y in the plane of a and b): C₁₁ = 87.2, C₁₂ = 28.9, C₁₃ = 23.8, C₃₃ = 91.4, C₄₄ = 28.5.", "A polycrystal, by Hill's mean: bulk modulus 46.5 GPa, shear modulus 29.8 GPa, Young's modulus 73.6 GPa, Poisson's ratio 0.24."]}, "run_times": {"this_calculation": ["The learned potential PET-OMat, finite-difference Hessian to precondition DFT's relaxation, 4 runs (2 atoms): 1 to 15 s each on 4 vCPUs (Intel Xeon), summing to 31 s.", "VASP, vdW-DF2 relaxation in a fixed cell for the elastic constants, 4 runs (2 atoms, 7,935 k-points): from 1.8 min (1 step) to 19 min (2 steps) on 16 vCPUs, summing to 38 min.", "Together these used 10 vCPU-hours."]}}